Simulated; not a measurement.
{"material": "amorphous SiO₂/largely crystalline HfO₂ with an oxide layer of 75% Ti and 25% Yb", "family": "dipole layers between amorphous silica and largely crystalline hafnia", "design": {"dopant": "Ti", "codopant": "Yb", "share": 25}, "added_cations_1e14_per_cm2": {"Ti": 5.44, "Yb": 1.81}, "method": "Learned potentials made this structure. NEP89 quenched the two films, and PET-MAD relaxed them, and then, with every mass set to 25 u, melted the middle of the stack at 5000 K, held it at 3200 K for 4.5 ps, cooled it to 1400 K in 9 ps and then to 100 K, and relaxed it. r²SCAN in VASP at 420 eV (PAW, Γ point, dipole correction) then relaxed it for up to 12 steps, towards 0.12 eV/Å. Atoms tagged 0 stayed where the potentials put them, and those tagged 2 moved as one body. A threshold shift is the vacuum step of a blank, which is the same stack with a layer of HfO₂, less this stack's. The learned potential is poor for open 4f shells, so it melted Lu in place of Yb, and only the DFT relaxation tells the two apart. There Yb is trivalent, with its 4f electrons held in the core, so their levels are left out of the gap. Our DFT code has no PAW file of Eu, Gd or Yb with 4f in the core, so VASP calculated these cells. The undoped ones are our DFT code's.", "check_against_measurements": "This method missed its check: for six elements, differences between mean shifts were 0.32 V off, where 0.25 was allowed and predicting no change gives 0.44. That supports a large change's direction, and not its size. The other quantities are unchecked. Measured with Ti alone, in other stacks: about +0.25 V for 1 nm of its oxide (Maeng et al., Applied Physics Letters 96, 082905, 2010). No measured shift was compared for Yb.", "limits": "There is no silicon channel, gate metal or fixed charge, and the layer was put at the interface by hand. The potentials have no explicit long-range electrostatics. PET-MAD's energies favour large dipoles more than r²SCAN's do, so it probably exaggerates differences between layers. The slab's free faces can set its gap. The melt's height is fixed by an assumed volume for each oxide, which the added thickness mostly repeats.", "note": "This is one small glass. Its step scatters from glass to glass by 0.6 to 1.2 V, depending on the layer, so only the mean of many is a prediction. A state's shares are of its weight inside VASP's PAW spheres, and another division would give other shares.", "zero_of_the_shifts": "The blank only adds HfO₂ to HfO₂, which should shift nothing, yet its vacuum step lies 0.26 ± 0.05 V from that of the stack with no layer, for an unknown cause. So the zero of these shifts is unsure by about that much, and those from the blank were mostly more negative than the measured ones. This layer's mean shift is negative from the blank and positive from the stack with no layer, so the calculation doesn't show which way it moves a threshold.", "threshold_shift_of_all_cells_V": {"mean": -0.087, "standard_error": 0.07, "cells": 126, "mean_from_the_stack_with_no_layer": 0.182}, "left_out_of_the_mean_because": "the gap was under 0.2 eV", "r2SCAN": {"vacuum_step_hafnia_less_silica_eV": -3.186, "slab_gap_eV": 0.014, "highest_filled_state_shares": {"O": 0.99, "Si": 0.01, "Hf": 0.0, "Ti": 0.0, "Yb": 0.0}, "lowest_empty_state_shares": {"O": 0.08, "Si": 0.0, "Hf": 0.02, "Ti": 0.89, "Yb": 0.01}, "threshold_shift_V": 2.235, "largest_force_left_eV_per_angstrom": 0.638, "dopants": {"Ti": {"effective_coordination_number": 4.3, "oxygen_bond_angstrom": 1.881, "share_of_its_oxygens_on_Si": 0.35, "share_of_its_oxygens_on_Hf": 0.52}, "Yb": {"effective_coordination_number": 5.21, "oxygen_bond_angstrom": 2.226, "share_of_its_oxygens_on_Si": 0.33, "share_of_its_oxygens_on_Hf": 0.56}}, "Si_O_Si_bridges": 40, "oxygens_on_one_Si": 16, "O_O_bonds": 0}, "structure_from_the_learned_potentials": {"cell_angstrom": [10.5, 10.5, 29.0], "elements": "O O O O Si O O Si O O O Si O O Si O O Si O O O O O O O O O O Si O Si O Si O O Si O Si O O O O Si O Si O O Si O O Si Si Si O O Si O O O O O Si Si O Si Si O Si Si Si O O O O O O O O O O Hf Hf Hf Hf Hf O Hf O O Hf Hf O O O O O O O O Hf O O O Hf Hf O Hf O O Hf Hf O Hf O O Hf O O O O O O Hf O O Hf Hf Hf O O Hf Hf Hf O Hf O O O O O O O O O O O O O O Ti O O O O O O Ti O O Yb Ti Ti Ti Ti O Yb O", "tags": "01000010101100001000110010110110011101110110101010101000111111100011011021212121222121112212122222112212122111122221211112211211211122221111122111111111111111111111111", "positions_angstrom": [[1.927, 1.31, 7.708], [6.552, 8.745, 12.54], [3.949, 4.829, 5.937], [0.362, 1.265, 5.587], [1.901, 1.433, 6.075], [4.692, 8.739, 5.453], [5.473, 2.482, 9.931], [2.369, 4.428, 6.067], [1.334, 10.23, 15.086], [0.579, 6.617, 7.511], [10.32, 6.425, 12.236], [4.493, 3.165, 19.299], [9.398, 4.539, 7.288], [5.057, 4.369, 8.138], [8.849, 8.543, 6.133], [2.846, 0.21, 5.561], [1.536, 1.286, 12.094], [0.757, 1.27, 8.825], [10.086, 7.746, 5.411], [2.122, 8.178, 5.932], [8.054, 10.45, 13.751], [8.011, 3.658, 12.394], [7.41, 8.107, 5.5], [7.438, 3.297, 8.513], [5.383, 3.584, 12.514], [5.612, 6.641, 6.746], [4.465, 7.978, 9.615], [2.033, 6.824, 10.578], [5.364, 5.053, 6.707], [9.766, 2.027, 13.67], [3.82, 3.618, 12.921], [6.166, 9.104, 7.571], [8.04, 3.655, 7.036], [0.191, 3.639, 11.935], [0.055, 5.392, 9.652], [10.057, 9.566, 10.845], [9.86, 1.13, 8.02], [2.719, 0.146, 11.829], [2.774, 3.568, 11.695], [1.105, 2.541, 9.785], [2.357, 2.89, 5.514], [8.473, 9.972, 11.065], [6.652, 4.471, 12.016], [6.804, 4.389, 6.226], [1.409, 2.752, 11.352], [1.598, 4.3, 7.522], [2.596, 9.333, 10.893], [5.981, 8.136, 6.263], [6.381, 0.812, 11.858], [1.528, 5.65, 5.312], [5.336, 1.078, 10.653], [9.491, 1.085, 6.433], [6.09, 3.767, 9.233], [8.904, 10.156, 5.981], [3.611, 9.394, 7.759], [0.962, 7.053, 5.994], [3.664, 2.458, 14.067], [10.203, 8.056, 10.287], [6.616, 5.866, 12.851], [0.455, 0.056, 9.908], [6.482, 4.791, 10.445], [7.402, 10.129, 12.288], [3.272, 7.865, 10.719], [8.875, 8.168, 7.707], [4.966, 9.235, 8.65], [0.256, 5.11, 8.026], [4.074, 7.35, 12.052], [9.514, 3.457, 13.013], [3.306, 9.262, 6.159], [0.399, 6.651, 10.651], [5.477, 10.408, 9.587], [8.444, 2.309, 6.213], [2.645, 6.686, 23.626], [2.884, 10.373, 20.054], [2.641, 1.437, 23.629], [7.389, 7.492, 17.863], [6.143, 9.126, 23.684], [1.02, 2.03, 18.298], [4.39, 1.476, 21.674], [0.078, 9.639, 12.398], [9.644, 5.315, 22.154], [4.393, 2.73, 23.258], [0.894, 7.978, 23.256], [4.809, 8.74, 16.38], [7.892, 7.979, 23.256], [9.447, 8.986, 17.409], [0.808, 3.286, 19.837], [9.804, 4.959, 20.057], [7.892, 1.479, 21.674], [0.893, 2.728, 23.257], [0.433, 6.75, 19.593], [2.644, 9.127, 23.688], [2.503, 7.534, 19.547], [0.895, 4.2, 21.868], [0.889, 1.478, 21.672], [2.644, 3.878, 23.686], [9.642, 6.683, 23.626], [7.89, 6.729, 21.671], [8.422, 6.42, 15.426], [0.894, 8.649, 16.46], [6.141, 6.685, 23.626], [9.643, 3.874, 23.68], [6.102, 9.321, 19.989], [2.646, 0.065, 22.159], [10.078, 0.108, 14.034], [6.143, 1.436, 23.629], [6.143, 5.315, 22.155], [9.462, 10.392, 19.915], [9.299, 0.867, 16.063], [7.816, 3.636, 19.767], [4.128, 8.826, 19.729], [7.893, 9.452, 21.868], [6.143, 0.065, 22.159], [9.644, 9.123, 23.68], [6.144, 3.877, 23.683], [6.235, 5.801, 18.142], [4.391, 6.726, 21.669], [3.066, 5.092, 16.257], [9.844, 8.416, 14.966], [4.562, 2.176, 17.982], [0.858, 6.884, 17.606], [4.393, 4.2, 21.869], [4.393, 7.977, 23.256], [5.875, 4.93, 16.273], [4.728, 7.276, 18.091], [7.894, 2.73, 23.257], [8.0, 9.079, 19.34], [2.809, 1.004, 18.285], [4.393, 9.45, 21.87], [2.972, 2.71, 19.78], [9.913, 0.714, 18.15], [2.909, 6.191, 18.024], [9.645, 0.065, 22.157], [0.897, 9.451, 21.87], [2.644, 5.315, 22.156], [7.893, 4.201, 21.867], [4.1, 9.806, 17.943], [9.422, 2.489, 19.332], [4.381, 4.707, 18.659], [1.751, 5.011, 19.312], [2.78, 1.701, 16.324], [9.644, 1.433, 23.629], [0.892, 6.726, 21.672], [2.873, 7.81, 16.322], [6.606, 5.378, 20.01], [1.241, 6.593, 14.609], [6.725, 2.275, 15.805], [3.828, 1.11, 11.18], [4.786, 7.363, 14.744], [8.283, 8.049, 16.272], [9.578, 4.591, 14.215], [3.584, 5.052, 13.675], [4.511, 10.41, 15.425], [7.693, 0.378, 17.954], [6.859, 9.217, 15.915], [9.357, 7.758, 19.836], [5.557, 7.352, 13.026], [1.197, 10.109, 17.783], [5.967, 2.895, 19.924], [4.509, 3.184, 16.091], [3.025, 0.692, 14.787], [10.044, 6.487, 14.032], [7.49, 0.644, 16.15], [3.061, 6.275, 14.898], [3.204, 10.149, 13.252], [7.798, 4.265, 15.79], [7.839, 4.409, 17.897]]}, "structure_after_r2SCAN": {"cell_angstrom": [10.5, 10.5, 29.0], "elements": "O O O O Si O O Si O O O Si O O Si O O Si O O O O O O O O O O Si O Si O Si O O Si O Si O O O O Si O Si O O Si O O Si Si Si O O Si O O O O O Si Si O Si Si O Si Si Si O O O O O O O O O O Hf Hf Hf Hf Hf O Hf O O Hf Hf O O O O O O O O Hf O O O Hf Hf O Hf O O Hf Hf O Hf O O Hf O O O O O O Hf O O Hf Hf Hf O O Hf Hf Hf O Hf O O O O O O O O O O O O O O Ti O O O O O O Ti O O Yb Ti Ti Ti Ti O Yb O", "tags": "01000010101100001000110010110110011101110110101010101000111111100011011021212121222121112212122222112212122111122221211112211211211122221111122111111111111111111111111", "positions_angstrom": [[1.927, 1.31, 7.708], [6.542, 8.763, 12.49], [3.949, 4.829, 5.937], [0.362, 1.265, 5.587], [1.901, 1.433, 6.075], [4.692, 8.739, 5.453], [5.411, 2.501, 9.93], [2.369, 4.428, 6.067], [1.36, 10.22, 15.064], [0.579, 6.617, 7.511], [10.427, 6.398, 12.221], [4.571, 3.145, 19.224], [9.398, 4.539, 7.288], [5.057, 4.369, 8.138], [8.849, 8.543, 6.133], [2.846, 0.21, 5.561], [1.625, 1.246, 12.132], [0.757, 1.27, 8.825], [10.086, 7.746, 5.411], [2.122, 8.178, 5.932], [8.1, 10.395, 13.74], [8.132, 3.687, 12.289], [7.41, 8.107, 5.5], [7.438, 3.297, 8.513], [5.513, 3.56, 12.56], [5.612, 6.641, 6.746], [4.511, 7.978, 9.625], [2.094, 6.77, 10.53], [5.364, 5.053, 6.707], [9.759, 1.992, 13.597], [3.932, 3.579, 12.895], [6.166, 9.104, 7.571], [8.04, 3.655, 7.036], [0.354, 3.621, 11.982], [0.078, 5.353, 9.656], [10.121, 9.532, 10.827], [9.86, 1.13, 8.02], [2.778, 0.067, 11.862], [2.925, 3.496, 11.637], [1.169, 2.51, 9.808], [2.357, 2.89, 5.514], [8.538, 9.909, 11.071], [6.739, 4.48, 12.002], [6.804, 4.389, 6.226], [1.524, 2.71, 11.36], [1.598, 4.3, 7.522], [2.636, 9.29, 10.886], [5.981, 8.136, 6.263], [6.517, 0.859, 11.802], [1.528, 5.65, 5.312], [5.394, 1.082, 10.651], [9.491, 1.085, 6.433], [6.088, 3.764, 9.229], [8.904, 10.156, 5.981], [3.611, 9.394, 7.759], [0.962, 7.053, 5.994], [3.77, 2.428, 14.052], [10.295, 8.031, 10.278], [6.696, 5.856, 12.874], [0.487, 0.055, 9.908], [6.477, 4.784, 10.448], [7.453, 10.11, 12.261], [3.316, 7.82, 10.71], [8.875, 8.168, 7.707], [4.966, 9.235, 8.65], [0.256, 5.11, 8.026], [4.09, 7.296, 12.062], [9.604, 3.457, 12.97], [3.306, 9.262, 6.159], [0.461, 6.612, 10.633], [5.482, 10.419, 9.578], [8.444, 2.309, 6.213], [2.728, 6.723, 23.515], [2.963, 10.355, 19.981], [2.724, 1.474, 23.518], [7.481, 7.467, 17.842], [6.226, 9.163, 23.573], [1.106, 1.941, 18.293], [4.473, 1.513, 21.563], [0.144, 9.617, 12.386], [9.727, 5.352, 22.043], [4.476, 2.766, 23.147], [0.978, 8.015, 23.145], [4.864, 8.728, 16.315], [7.975, 8.016, 23.145], [9.54, 8.969, 17.385], [0.875, 3.253, 19.762], [9.877, 4.947, 19.973], [7.976, 1.516, 21.562], [0.977, 2.765, 23.146], [0.518, 6.722, 19.489], [2.727, 9.164, 23.577], [2.585, 7.506, 19.459], [0.978, 4.237, 21.757], [0.972, 1.514, 21.561], [2.727, 3.914, 23.575], [9.725, 6.72, 23.515], [7.974, 6.765, 21.56], [8.53, 6.39, 15.422], [0.979, 8.593, 16.381], [6.225, 6.722, 23.515], [9.727, 3.911, 23.568], [6.184, 9.216, 19.904], [2.729, 0.102, 22.048], [10.134, 0.097, 13.992], [6.226, 1.473, 23.518], [6.226, 5.352, 22.044], [9.537, 10.387, 19.846], [9.384, 0.848, 16.018], [7.897, 3.661, 19.678], [4.204, 8.797, 19.643], [7.976, 9.488, 21.757], [6.226, 0.102, 22.047], [9.727, 9.16, 23.568], [6.227, 3.914, 23.572], [6.291, 5.781, 18.05], [4.474, 6.763, 21.558], [3.146, 5.049, 16.224], [9.91, 8.421, 14.944], [4.63, 2.143, 17.924], [0.932, 6.838, 17.519], [4.476, 4.236, 21.758], [4.476, 8.014, 23.145], [5.95, 4.892, 16.208], [4.815, 7.259, 18.027], [7.977, 2.766, 23.146], [8.087, 9.033, 19.28], [2.887, 0.951, 18.223], [4.476, 9.486, 21.758], [3.048, 2.706, 19.718], [9.999, 0.658, 18.078], [2.99, 6.169, 17.947], [9.728, 0.102, 22.045], [0.98, 9.488, 21.759], [2.727, 5.351, 22.045], [7.976, 4.238, 21.756], [4.179, 9.783, 17.89], [9.493, 2.495, 19.213], [4.462, 4.684, 18.58], [1.831, 4.986, 19.221], [2.828, 1.696, 16.285], [9.727, 1.47, 23.518], [0.975, 6.763, 21.561], [2.949, 7.798, 16.31], [6.674, 5.396, 19.922], [1.343, 6.624, 14.631], [6.826, 2.27, 15.746], [3.935, 1.031, 11.308], [4.851, 7.34, 14.731], [8.359, 8.038, 16.239], [9.638, 4.551, 14.2], [3.644, 5.01, 13.629], [4.588, 10.406, 15.398], [7.767, 0.327, 17.902], [6.901, 9.182, 15.911], [9.478, 7.76, 19.783], [5.604, 7.338, 13.011], [1.293, 10.051, 17.708], [6.056, 2.917, 19.853], [4.579, 3.159, 16.046], [3.066, 0.65, 14.761], [10.107, 6.499, 14.016], [7.556, 0.621, 16.103], [3.154, 6.265, 14.851], [3.21, 10.006, 13.286], [7.899, 4.25, 15.726], [7.908, 4.419, 17.827]]}, "run_times": ["melt and quench of 2 cells with the learned potential PET-MAD, 64 runs (167 atoms): 2,597 to 5,814 s each on 4 vCPUs (AMD EPYC, Intel Xeon).", "r²SCAN relaxation in VASP, 128 runs (167 atoms): 1,083 to 16,173 s each on 16 vCPUs (AMD EPYC, Intel Xeon).", "HSE06 single point in VASP, 4 runs (167 atoms): 1,856 to 2,210 s each on 16 vCPUs (AMD EPYC, Intel Xeon)."]}